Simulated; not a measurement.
{"formula": "K3Sb4O10(BO3)", "space_group": "P-1", "property": "effective masses", "method": {"name": "r²SCAN without spin–orbit coupling or phonons, as the bare bands' conductivity masses, averaged over each edge's carriers at 300 K", "program": "The DFT code and BoltzTraP2 26.3.1", "known_error": "We have no test on bands as narrow as its holes', whose masses depend strongly on the functional, and whose real carriers often hop as small polarons, while in our tests the electrons' masses of 12 semiconductors were 8% off HSE06's."}, "notes": ["A carrier's mass is the harmonic mean over directions.", "The distance to the next band is the least at one k-point, among the states within 0.1 eV of the edge.", "Values are capped at 50 mₑ. A heavier mass is only rough, and the interpolation's noise can make it far too light.", "Coordinates of k are in the reciprocal axes of the conventional cell.", "The remaining notes are on the crystal's structure and ground state.", "The gap in r²SCAN is typically 20 to 30% too narrow, by our tests."], "values": {"electron_mass_mₑ": 0.44, "electron_masses_by_direction_mₑ": {"at 14° from the normal to the ac plane": 0.41, "at 22° from a": 0.44, "at 17° from the normal to the ab plane": 0.48}, "electron_density_of_states_mass_mₑ": 0.44, "effective_density_of_conduction_states_at_300_K_per_cm3": 7.2e+18, "conduction_bottom_at": "Γ", "distance_to_the_next_conduction_band_eV": 0.67, "hole_mass_mₑ": 9.7, "hole_masses_by_direction_mₑ": {"at 6° from [110]": 4.1, "at 5° from [1−10]": 18, "normal to the ab plane": "over 50"}, "hole_density_of_states_mass_mₑ": 9.6, "effective_density_of_valence_states_at_300_K_per_cm3": 7.4e+20, "valence_top_at": "near k = (0.42, 0.17, 0.51)", "distance_to_the_next_valence_band_eV": 0.02}, "structure": {"cell": {"a": 7.147, "b": 7.25, "c": 13.294, "alpha": 82.13, "beta": 79.99, "gamma": 62.93}, "sites": [["K", "2i", 0.1164, 0.0831, 0.0596], ["K", "2i", 0.2875, 0.2899, 0.8056], ["K", "2i", 0.3063, 0.2807, 0.5305], ["Sb", "2i", 0.1648, 0.7075, 0.2911], ["Sb", "2i", 0.1703, 0.2042, 0.2934], ["Sb", "2i", 0.3159, 0.8105, 0.7134], ["Sb", "2i", 0.4222, 0.4314, 0.1051], ["B", "2i", 0.1591, 0.7699, 0.5232], ["O", "2i", 0.0512, 0.1503, 0.4356], ["O", "2i", 0.0655, 0.4922, 0.3319], ["O", "2i", 0.0997, 0.7138, 0.7601], ["O", "2i", 0.1348, 0.1043, 0.6923], ["O", "2i", 0.1626, 0.6909, 0.14], ["O", "2i", 0.228, 0.6799, 0.4311], ["O", "2i", 0.2635, 0.2711, 0.15], ["O", "2i", 0.2712, 0.9164, 0.2534], ["O", "2i", 0.3224, 0.7493, 0.5729], ["O", "2i", 0.321, 0.8282, 0.8631], ["O", "2i", 0.4119, 0.4111, 0.9608], ["O", "2i", 0.4491, 0.1151, 0.34], ["O", "2i", 0.4651, 0.4846, 0.2492]], "relaxed_in": "r²SCAN", "starting_structure": "a measured one from the Crystallography Open Database"}, "ground_state": {"method": "r²SCAN", "program": "dft", "energy_above_hull_meV_per_atom": 0, "magnetic_order": "none"}, "notes_on_the_results": {"notes": ["Holes, whose edge lies at a point near k = (0.42, 0.17, 0.51): 4.14 mₑ at 6° from [110], 17.7 at 5° from [1−10] and 96 normal to the ab plane, with a harmonic mean of 9.71. Their density-of-states mass, with all bands and valleys, is 9.58 mₑ. At the edge's own wavevector, the next band lies 0.13 eV lower. Among the states within 0.1 eV of the edge, that vertical distance falls to about 0.02 eV."]}, "run_times": {"this_property": ["r²SCAN single point with band energies, 6 runs (42 atoms, 18 k-points): from 11 s (bands at 1 k-point) to 97 s (bands at 320 k-points) on 16 vCPUs (AMD EPYC), summing to 6.4 min.", "BoltzTraP2, band interpolation and Boltzmann transport (42 atoms, 10 bands, 572 irreducible k-points): 10 s on 4 vCPUs (Intel Xeon).", "Together these used 1.7 vCPU-hours."]}}